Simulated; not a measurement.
{"formula": "HfCuGe", "space_group": "I4/mmm", "property": "phonon-limited electrical resistivity", "method": {"name": "Harmonic phonons and their coupling to the electrons by linear response in PBEsol, with spin–orbit coupling, and then the Boltzmann equation, whose result our own script scales to the converged plasma energy", "program": "dft", "known_error": "In our tests on 16 heavy metals it gave 0.6 to 1.3 times the measured resistivities, and typically 0.85 times."}, "notes": ["The mesh of phonons stands for a supercell 11 Å wide. The electrons' smearing of 0.4 eV, with which the phonons were calculated, can hide a weak charge-density wave. For the sums over the Fermi surface, the phonons and their coupling were interpolated onto a much denser mesh.", "The resistivity that is given without an axis is the inverse of the conductivity's mean over directions, the mean free path is a mean too, and the plasma energy a root mean square.", "In our tests on 19 superconductors, which were without spin–orbit coupling, λ in PBEsol missed the value inferred from experiment by a factor of 1.4 on average.", "It's in PBEsol since we don't run r²SCAN's linear response with spin–orbit coupling."], "caution": "Some of these results are doubtful; see the notes after them.", "values": {"resistivity_300K_microohm_cm": 12, "resistivity_by_axis_300K_microohm_cm": {"a": 12, "c": 14}, "resistivity_rise_300K_percent_per_K": 0.36, "resistivity_77K_microohm_cm": 1.9, "resistivity_of_8nm_wire_along_best_of_three_axes_300K_microohm_cm": 29, "current_weighted_mean_free_path_300K_nm": 15, "drude_lifetime_300K_fs": 22, "electronic_thermal_conductivity_by_wiedemann_franz_300K_W_per_m_K": 59, "plasma_energy_eV": 4.2, "plasma_energy_by_axis_eV": {"a": 4.4, "c": 3.8}, "root_mean_square_fermi_speed_1e6_m_per_s": 0.65, "states_of_both_spins_at_fermi_level_per_eV_per_atom": 0.26, "electron_phonon_coupling_lambda": 0.18, "transport_electron_phonon_coupling": 0.19, "phonon_energy_below_which_half_of_the_transport_coupling_lies_meV": 16, "phonon_energy_below_which_half_of_the_resistivity_at_77K_lies_meV": 14}, "structure": {"cell": {"a": 3.766, "c": 13.452}, "sites": [["Hf", "4e", 0, 0, 0.1692], ["Cu", "4c", 0, 0.5, 0], ["Ge", "4e", 0, 0, 0.3728]], "relaxed_in": "r²SCAN", "starting_structure": "a calculated one from the Materials Project"}, "ground_state": {"method": "r²SCAN", "program": "dft", "energy_above_hull_meV_per_atom": 0, "magnetic_order": "none"}, "notes_on_the_results": {"notes": ["The values aren't for the structure given, but for the one to which it relaxes again in PBEsol without spin–orbit coupling, where its volume is 1.9% smaller.", "In μΩ cm, the resistivity is 1207 times the transport coupling, λ_tr, over the square of the plasma energy in eV, times 0.96 for how fully 300 K excites the phonons, and times 1.00 for the rest: the current favours the states that scatter least, and the bands change within kT of the Fermi level. The rise with temperature and the value at 77 K are by Ziman's formula, which at 77 K lay 10 to 80% above the full Boltzmann equation in our tests.", "The wire is a square one along a, the best of three directions at right angles, whose walls scatter every electron diffusely. Wires in other directions may differ: in our two tests on cubic metals, they gave up to 7% more in NiAl, and about twice as much in ReO₃.", "The mean free path isn't scaled to the converged plasma energy, and its convergence with the mesh for the Fermi surface wasn't checked. With an eighth of the points on the mesh for the Fermi surface, the resistivity comes out within 1%, and the wire's differs by under 1%. The full mesh's density of states is within 3% of the converged one. The phonons' own mesh wasn't refined. The phonons were calculated directly at none of the wavevectors that would double the primitive cell, so an instability there could be missed."]}, "run_times": {"this_property": ["PBEsol single point, 2 runs (6 atoms): 7 s (100 k-points) and 12 s (1,125 k-points) on 4 vCPUs (AMD EPYC).", "PBEsol relaxation (6 atoms, 400 k-points, 6 steps): 11 s on 4 vCPUs (AMD EPYC).", "PBEsol+SOC DFPT electron–phonon coupling with its ground state, Boltzmann resistivity and Eliashberg equations (6 atoms, 9×9×9 k-mesh, 3×3×3 q-mesh, 22×22×22 fine k- and q-mesh): 2.1 h on 60 vCPUs (Intel Xeon).", "Together these used 129 vCPU-hours."]}}